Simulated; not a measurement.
{"formula": "MnAl2Te4", "space_group": "Pnma", "property": "Bader charges", "method": {"name": "r²SCAN+rVV10, with Bader's analysis of the density", "program": "our DFT code", "known_error": "In our tests on over 100 crystals, our DFT code's and VASP's mean charges of an element differed by 0.01 e in the median, and by about 0.3 e at most, in perchlorates, where our DFT code's match a calculation with all the electrons."}, "notes": ["Sites are numbered by element in the order of the structure's list, and are given only where an element's atoms differ by 0.05 e or more.", "A Bader charge is not an oxidation state: in a salt it's usually smaller, and in an alloy it also counts how the atoms share the space.", "Our own script averages the atoms' charges, and gives any maximum of the density on a bond between two like atoms of a non-metal or metalloid to those atoms.", "The values leave out spin–orbit coupling.", "The remaining notes are on the crystal's structure and ground state.", "Without a U, the gap in r²SCAN+rVV10 of a compound with moments on an open d shell can be several times too narrow.", "r²SCAN+rVV10 can choose the wrong magnetic order, or give one to a crystal that really has none."], "caution": "The crystal's structure or ground state is in some doubt; see the notes after the results.", "values": {"mean_charges_e": {"Mn": 1.03, "Al": 1.96, "Te": -1.23}, "charges_of_unlike_sites_e": {"Te1": -1.31, "Te2": -1.24, "Te3": -1.12, "Te4": -1.27}, "mean_basin_volumes_Å3": {"Mn": 14.1, "Al": 8.8, "Te": 43.0}}, "structure": {"cell": {"a": 27.659, "b": 4.192, "c": 7.028}, "sites": [["Mn", "4c", 0.1917, 0.25, 0.154], ["Al", "4c", 0.3495, 0.25, 0.044], ["Al", "4c", 0.453, 0.25, 0.4266], ["Te", "4c", 0.0052, 0.25, 0.7533], ["Te", "4c", 0.1062, 0.25, 0.3949], ["Te", "4c", 0.2659, 0.25, 0.8758], ["Te", "4c", 0.3584, 0.25, 0.4191]], "relaxed_in": "r²SCAN+rVV10", "starting_structure": "a guess, made by putting other elements into another crystal's structure, and relaxing or resizing it with learned potentials"}, "ground_state": {"method": "r²SCAN+rVV10", "program": "our DFT code", "energy_above_hull_meV_per_atom": 21, "magnetic_order": "antiferromagnetic"}, "notes_on_the_results": {"notes": ["The remaining notes are on the crystal's structure and ground state.", "The crystal lies 21 meV per atom above another structure of this formula, one built by analogy with a form of MnIn₂Te₄, in space group I-4.", "Another structure of this formula, one from the Materials Project in space group I-42m, lies 10 meV per atom below the crystal."]}, "run_times": {"this_property": ["Our DFT code, r²SCAN+rVV10 single point with Bader charges (28 atoms, 48 k-points, spin-polarised): 3.1 min on 16 vCPUs (Intel Xeon)."]}}